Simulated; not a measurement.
{"formula": "Ca3PtIn3Si2", "space_group": "P-62m", "property": "optical response and colour of a metal", "method": {"name": "r²SCAN", "program": "dft", "known_error": "In our tests on 21 metals, its reflectance near 633 nm missed the measured one by 4 percentage points in the median, but by 19 to 28 in copper, TiN and AuAl₂, and in an earlier test by 38 in VN."}, "notes": ["The spectrum is that of independent particles, without local fields or spin–orbit coupling. The free electrons' damping isn't calculated, but taken as 0.1 eV. The transitions between bands are smeared by 0.1 eV, and their lifetimes, which would smooth peaks and dips, are left out.", "A reflectance is a flat surface's at normal incidence, and the colour is that of its mirror reflection in daylight. They and ε are means over polarisations. The film is free-standing and has that mean ε, and the sunlight is AM1.5G. The sphere is far smaller than the wavelength, and a value for a range is a mean over photon energy. The dip is the lowest clear local minimum from 390 to 750 nm, and its place is only rough.", "The lowest plasmon is taken as the first energy at which ε₁ rises through zero with an ε₂ under 2, or under 5 if that zero is sharp. The strongest peak of energy loss can lie far higher. Over 8 eV ε₁ often grazes zero, so the plasmon can be many eV wide, and another zero could have counted. Its energy hasn't been tested against measurement."], "structure": {"cell": {"a": 7.276, "c": 4.414}, "sites": [["Ca", "3f", 0.4155, 0, 0], ["Pt", "1a", 0, 0, 0], ["In", "3g", 0.7523, 0, 0.5], ["Si", "2d", "1/3", "2/3", 0.5]], "relaxed_in": "r²SCAN", "starting_structure": "a calculated one from the Alexandria database"}, "values": {"unscreened_plasma_energy_of_free_electrons_eV": 3.21, "polarisation_of_plasmon_and_onset": "none, as they are those of the mean ε", "lowest_plasmon_eV": 13.06, "interband_onset_eV": null, "reflectance_percent": {"450 nm": 57, "550 nm": 54, "633 nm": 52, "650 nm": 51}, "permittivity_at_633_nm": {"ε1": 6.9, "ε2": 23}, "dip_in_reflectance": {"wavelength_nm": 660, "reflectance_percent": 50}, "interband_ε2": {"0.5 eV": 4.1, "0.75 eV": 12, "1 eV": 14, "1.25 eV": 22, "1.5 eV": 33, "2 eV": 24, "3 eV": 14, "5 eV": 5.8}, "colour_CIELAB": {"L*": 79, "a*": -1, "b*": -2, "C*": 2}, "sunlight_absorbed_by_an_opaque_piece_percent": 47, "daylight_through_a_10_nm_film_percent": 20, "width_of_hyperbolic_range_eV": 0.0, "absorption_of_a_small_sphere_in_water_um2_per_um3": {"400 to 700 nm": 15, "700 to 1350 nm": 3.6}, "mean_interband_ε2_from_800_to_2500_nm": 17}, "ground_state": {"method": "r²SCAN", "program": "dft", "energy_above_hull_meV_per_atom": 83, "magnetic_order": "none"}, "notes_on_the_results": {"notes": ["The free electrons' plasma energy is 3.21 eV (3.2 across c and 3.3 along c). The mean ε₁ first rises through zero at 0.56 eV, but with an ε₂ of 12 that is too damped to count as a plasmon. The lowest zero that is sharp, or has little loss, is the plasmon at 13.06 eV.", "Up to 8 eV, the mean ε₂ of the transitions between bands has a local peak of 33 at 1.5 eV. It is already over 1 at 0.3 eV, the lowest energy that is looked at, so no onset is given. A clear window, in which it stays under 1 just above the plasmon, is looked for only where the plasmon lies under 5 eV.", "At 633 nm, depending on the polarisation, it reflects 49% across c and 57% along c, a contrast of 8 points.", "Between 0.5 and 5 eV, a small sphere of it in water absorbs with its most prominent peak at 3.00 eV, where its cross-section for each volume is 27 μm² per μm³ and ε is −0.71 + 5.6i for the polarisation that absorbs most. By 5 eV that cross-section has risen further, to 95. The sphere's plasmon needs ε₁ near −3.5 and a small ε₂.", "From 3.06 eV to 4.37 eV, ε₁ is negative for one polarisation and positive for another, and that is the widest of several such stretches. But to count as hyperbolic it has to be larger in size than ε₂ in both, and no such range is 0.05 eV wide. Within that stretch it comes nearest at 3.48 eV, where ε is −7.9 + 11i across c and 4.6 + 6.6i along c."]}, "run_times": {"this_property": ["r²SCAN single point with independent-particle optics (9 atoms, 360 k-points, 126 bands, k·p interpolation between the k-points): 2.0 min on 4 vCPUs (Intel Xeon)."]}}